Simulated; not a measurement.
{"formula": "SbS", "space_group": "P-3m1", "property": "optical response and colour of a metal", "method": {"name": "r²SCAN+rVV10", "program": "dft", "known_error": "In our tests on 21 metals, its reflectance near 633 nm missed the measured one by 4 percentage points in the median, but by 19 to 28 in copper, TiN and AuAl₂, and in an earlier test by 38 in VN."}, "notes": ["The spectrum is that of independent particles, without local fields or spin–orbit coupling. The free electrons' damping isn't calculated, but taken as 0.1 eV. The transitions between bands are smeared by 0.1 eV, and their lifetimes, which would smooth peaks and dips, are left out.", "A reflectance is a flat surface's at normal incidence, and the colour is that of its mirror reflection in daylight. They and ε are means over polarisations. The film is free-standing and has that mean ε, and the sunlight is AM1.5G. The sphere is far smaller than the wavelength, and a value for a range is a mean over photon energy.", "Local fields would change ε most for light polarised perpendicular to its layers."], "caution": "Some of these results are doubtful; see the notes after them.", "structure": {"cell": {"a": 3.955, "c": 22.839}, "sites": [["Sb", "2c", 0, 0, 0.1216], ["Sb", "2d", "1/3", "2/3", 0.2769], ["Sb", "2d", "1/3", "2/3", 0.5365], ["S", "2c", 0, 0, 0.3389], ["S", "2d", "1/3", "2/3", 0.0609], ["S", "2d", "1/3", "2/3", 0.8001]], "relaxed_in": "r²SCAN+rVV10", "starting_structure": "a calculated one from the Alexandria database"}, "values": {"unscreened_plasma_energy_of_free_electrons_eV": null, "polarisation_of_plasmon_and_onset": "none, as they are those of the mean ε", "lowest_plasmon_eV": null, "interband_onset_eV": null, "reflectance_percent": {"450 nm": 54, "550 nm": 51, "633 nm": 47, "650 nm": 47}, "permittivity_at_633_nm": {"ε1": 23, "ε2": 15}, "interband_ε2": {"0.5 eV": 9.0, "0.75 eV": 6.3, "1 eV": 8.2, "1.25 eV": 8.3, "1.5 eV": 9.4, "2 eV": 16, "3 eV": 23, "5 eV": 7.4}, "colour_CIELAB": {"L*": 77, "a*": -3, "b*": -4, "C*": 4}, "sunlight_absorbed_by_an_opaque_piece_percent": 53, "daylight_through_a_10_nm_film_percent": 18, "width_of_hyperbolic_range_eV": 0.0, "absorption_of_a_small_sphere_in_water_um2_per_um3": {"400 to 700 nm": 6.9, "700 to 1350 nm": 2.0}, "mean_interband_ε2_from_800_to_2500_nm": 7.8}, "ground_state": {"method": "r²SCAN+rVV10", "program": "dft", "energy_above_hull_meV_per_atom": 79, "magnetic_order": "none"}, "notes_on_the_results": {"notes": ["In this method it is a semimetal, whose few free carriers depend on how the Fermi level is smeared. Their plasma energy comes out about 0.7 eV (0.8 across c and 0.1 along c), which is too rough to count as a value, and the plasmon gets none either.", "Up to 8 eV, the mean ε₂ of the transitions between bands has a local peak of 27 at 2.5 eV. It is already over 1 at 0.3 eV, the lowest energy that is looked at, so no onset is given.", "At 633 nm, by axis, ε is 26 + 19i across c and 16 + 7.8i along c. Depending on the polarisation, it reflects 51% across c and 39% along c, a contrast of 12 points.", "The absorption of a small sphere of it in water has no strong, clear peak between 0.5 and 5 eV, but rises to 67 μm² per μm³ by 5 eV. The sphere's plasmon needs ε₁ near −3.5 and a small ε₂.", "From 7.28 eV to 8 eV, the highest that is looked at, ε₁ is negative for one polarisation and positive for another, and that is the widest of several such stretches. But to count as hyperbolic it has to be larger in size than ε₂ in both, and no such range is 0.05 eV wide. Within that stretch it comes nearest at 7.95 eV, where ε is −0.79 + 2.8i across c and 0.92 + 3.3i along c.", "The remaining notes are on the crystal's structure and ground state.", "Another structure of this formula, one built by analogy with a form of AsS, in space group C2/c, made of separate Sb₄S₄ molecules, lies 52 meV per atom below the crystal.", "The ground state's bands, in r²SCAN+rVV10, touch or overlap only slightly, and that functional can close a real gap."]}, "run_times": {"this_property": ["r²SCAN+rVV10 single point with independent-particle optics (12 atoms, 242 k-points, 86 empty bands): 22 min on 16 vCPUs (AMD EPYC)."]}}